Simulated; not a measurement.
{"formula": "Lu2SeS2", "space_group": "Immm", "property": "spin–orbit splittings at the band edges", "method": {"name": "r²SCAN with spin–orbit coupling", "program": "dft", "known_error": "In our tests on 11 semiconductors with no atom heavier than tellurium, r²SCAN's split-off energies were typically 5% under the measured ones (in Carrier and Wei, arXiv:cond-mat/0403409), while its gaps are usually too narrow, and its spin splittings have had only one test against measurement (Sakano et al., arXiv:1205.3005)."}, "notes": ["The bands, and so the gap, were made self-consistent with spin–orbit coupling, with no atom moved.", "The crystal has an inversion, which with time reversal keeps every level twofold, so no band's spins are split.", "Coordinates of k are in the reciprocal axes of the conventional cell.", "The remaining notes are on the crystal's structure and ground state.", "The gap in r²SCAN+rVV10 is typically 20 to 30% too narrow, by our tests."], "structure": {"cell": {"a": 3.907, "b": 5.263, "c": 12.258}, "sites": [["Lu", "4i", 0, 0, 0.1621], ["Se", "2b", 0, 0.5, 0.5], ["S", "4j", 0.5, 0, 0.3093]], "relaxed_in": "r²SCAN+rVV10", "starting_structure": "a calculated one, made by putting other elements into a structure from the Materials Project or the Crystallography Open Database and relaxing it with the learned potential PET-OMat"}, "values": {"r²SCAN_gap_without_the_coupling_eV": 2.07, "r²SCAN_gap_with_the_coupling_eV": 2.01, "valence_top_at": "Γ", "conduction_bottom_at": "zone-boundary point k = (0, 0, 1)", "valence_split_off_energy_eV": 0.24, "valence_spin_splitting_meV": 0, "valence_spin_splitting_coefficient_α_eV_Å": 0, "conduction_spin_splitting_meV": 0, "conduction_spin_splitting_coefficient_α_eV_Å": 0}, "ground_state": {"method": "r²SCAN+rVV10", "program": "dft", "energy_above_hull_meV_per_atom": 4, "magnetic_order": "none"}, "notes_on_the_results": {"notes": ["Without the coupling, the valence edge at Γ has three levels within 146 meV. With it, the second pair of levels there lies 105 meV lower than the first, and the third 314 meV lower. That fits one threefold level which the crystal field has split, with a split-off energy of 241 meV, though the levels' orbitals weren't examined.", "Without the coupling, the conduction edge isn't a threefold level that lies clear of the other bands, so it gets no split-off energy."]}, "run_times": {"this_property": ["r²SCAN single point, 2 runs (5 atoms): 9 s (72 k-points) and 15 s (320 k-points) on 4 vCPUs (Intel Xeon).", "r²SCAN single point with band energies, 3 runs (5 atoms, 72 k-points): from 9 s (bands at 14 k-points) to 14 s (bands at 108 k-points) on 4 vCPUs (Intel Xeon), summing to 34 s.", "r²SCAN+SOC single point with band energies (5 atoms, 72 k-points, with a search for the band edges over many further k-points): 9 s on 16 vCPUs (Intel Xeon).", "Together these used 6.3 vCPU-minutes."]}}